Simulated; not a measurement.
{"formula": "C18H16Cl2N4Pd", "space_group": "P-1", "property": "orbital make-up of the electronic states", "method": {"name": "r²SCAN+rVV10, with Löwdin's projections of the states", "program": "our DFT code", "known_error": "In our tests on 61 crystals, our DFT code and VASP agreed within 0.05 eV on a centre and 1 point on a share nine times in ten, but another choice of orbitals often changes a share by 10 to 60% of itself, and typically moves a centre by 0.1 eV, or by 0.3 for an early metal's d and 0.7 for a metal's p."}, "notes": ["Our DFT code projects the states on free atoms' orbitals, made orthogonal by Löwdin's method, and our own script averages over energy, so counts and shares are approximate.", "A shell's centre is the mean energy of the middle 80% of its filled states, over all its element's atoms, and its marks are the means around their 10% and 90% points. Its count includes its share of the bonds, so a formally empty shell has one too.", "Energies are from the valence-band top, and states are counted down to −12 eV. A shell may have gaps between its marks, so its centre is a mean and needn't be a level. Weight in a distant band can pull a mark far out, and the centre too.", "The shares of the highest filled and the lowest empty state are means over any states that are degenerate with them. Those within 0.3 eV can differ, since a flatter band nearby can outweigh that state.", "The rest of the states lies in shells that aren't named, such as most elements' outer s, or in no orbital, as between the atoms. Most metals' empty p shells aren't projected on, so their neighbours' counts and shares take in part of that weight.", "The remaining notes are on the crystal's structure and ground state.", "In a crystal of molecules, the gap in r²SCAN+rVV10 was typically 35 to 45% narrower than by G₀W₀ in our tests."], "caution": "Some of these results are doubtful; see the notes after them.", "values": {"filled_shells": {"N 2p": {"electrons_per_atom": 3.4, "centre_eV": -5.83, "lower_mark_eV": -10.8, "upper_mark_eV": -2.0}, "H 1s": {"electrons_per_atom": 0.7, "centre_eV": -6.3, "lower_mark_eV": -10.1, "upper_mark_eV": -3.4}, "Pd 4d": {"electrons_per_atom": 8.7, "centre_eV": -1.58, "lower_mark_eV": -4.6, "upper_mark_eV": -0.2}, "C 2p": {"electrons_per_atom": 2.8, "centre_eV": -4.92, "lower_mark_eV": -9.9, "upper_mark_eV": -0.9}, "Cl 3p": {"electrons_per_atom": 5.5, "centre_eV": -1.7, "lower_mark_eV": -3.7, "upper_mark_eV": -0.2}}, "shares_within_0.3_eV_of_the_valence_band_top_percent": {"Pd 4d": 46, "Cl 3p": 41, "C 2p": 10, "N 2p": 1, "the rest": 2}, "shares_within_0.3_eV_of_the_conduction_band_bottom_percent": {"Pd 4d": 44, "Cl 3p": 27, "N 2p": 12, "C 2p": 3, "H 1s": 1, "the rest": 13}, "shares_of_the_highest_filled_state_percent": {"Cl 3p": 50, "Pd 4d": 47, "C 2p": 2, "the rest": 1}, "shares_of_the_lowest_empty_state_percent": {"Pd 4d": 44, "Cl 3p": 26, "N 2p": 12, "C 2p": 3, "H 1s": 1, "the rest": 14}}, "structure": {"cell": {"a": 7.019, "b": 7.688, "c": 9.459, "alpha": 106.61, "beta": 99.63, "gamma": 115.42}, "sites": [["N", "2i", 0.1614, 0.8729, 0.8918], ["N", "2i", 0.3161, 0.7833, 0.7231], ["H", "2i", 0.0449, 0.6443, 0.4366], ["H", "2i", 0.1394, 0.9452, 0.6895], ["H", "2i", 0.141, 0.5833, 0.1949], ["H", "2i", 0.1898, 0.2141, 0.5376], ["H", "2i", 0.2625, 0.7545, 0.0515], ["H", "2i", 0.286, 0.1523, 0.2929], ["H", "2i", 0.463, 0.646, 0.8412], ["H", "2i", 0.4743, 0.3434, 0.7925], ["Pd", "1a", 0, 0, 0], ["C", "2i", 0.193, 0.8742, 0.758], ["C", "2i", 0.2129, 0.6768, 0.4418], ["C", "2i", 0.2664, 0.7772, 0.9448], ["C", "2i", 0.2678, 0.6427, 0.3062], ["C", "2i", 0.3646, 0.7215, 0.8412], ["C", "2i", 0.3576, 0.2456, 0.5427], ["C", "2i", 0.3742, 0.7493, 0.5848], ["C", "2i", 0.4104, 0.2118, 0.4059], ["C", "2i", 0.4826, 0.6819, 0.3135], ["Cl", "2i", 0.139, 0.2689, 0.9157]], "relaxed_in": "r²SCAN+rVV10", "starting_structure": "a measured one from the Crystallography Open Database"}, "ground_state": {"method": "r²SCAN+rVV10", "program": "our DFT code", "energy_above_hull_meV_per_atom": 224, "magnetic_order": "none"}, "notes_on_the_results": {"notes": ["What a shell has below the lowest energy that is counted, as in the 2s bands of N, O and F, is left out, so its count can be short. That limit may run through a band here, so the marks and centres of N 2p and H 1s may depend on it."]}, "run_times": {"this_property": ["Our DFT code, r²SCAN+rVV10 single point with density of states (41 atoms, 60 k-points, 630-point k-mesh for the density of states): 63 s on 16 vCPUs (AMD EPYC)."]}}